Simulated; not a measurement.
{"formula": "Ba4Ta2O9", "space_group": "P6_3/m", "property": "vacancy", "of": {"defect": "O vacancy", "site": ["O", "6h", 0.4738, 0.046, 0.25], "charge": 0}, "method": {"name": "r²SCAN supercell, relaxed in a fixed cell", "program": "dft", "known_error": "In 25 pure metals the vacancy's energy was 0.3 eV from the measured one on average and up to 1.1 eV off, and O's in twelve oxides 0.8 eV and up to 1.9; no alloy or metallic compound was checked, and of magnetic compounds only two oxides, whose O vacancies were 0.3 and 0.9 eV too high."}, "notes": ["It is in a supercell of 90 atoms that repeats every 10.6 Å.", "In the compound the chemical potential of O is at most its element's, and wherever it is lower, the vacancy costs less by as much.", "Only the neutral defect was calculated, though in a crystal with a gap a charged one may cost less.", "An element's sites are numbered in the order in which the structure lists them.", "The values leave out spin–orbit coupling.", "The remaining notes are on the crystal's structure and ground state.", "In a wide-gap oxide of Ti, V, Nb, Ta, Mo or W, the gap in r²SCAN is typically 0 to 15% below the measured edge of absorption, by our tests."], "values": {"formation_energy_with_its_atom_put_in_its_element_eV": 6.04, "the_same_with_no_atom_moved_eV": 6.3, "element_as": "O₂ molecules", "change_of_net_moment_muB": 0.0}, "structure": {"cell": {"a": 6.095, "c": 16.527}, "sites": [["Ba", "2a", 0, 0, 0.25], ["Ba", "2b", 0, 0, 0], ["Ba", "4f", "1/3", "2/3", 0.1336], ["Ta", "4f", "1/3", "2/3", 0.6596], ["O", "6h", 0.4738, 0.046, 0.25], ["O", "12i", 0.109, 0.3562, 0.6084]], "relaxed_in": "r²SCAN", "starting_structure": "a calculated one from the Materials Project"}, "ground_state": {"method": "r²SCAN", "program": "dft", "energy_above_hull_meV_per_atom": 0, "magnetic_order": "none"}, "notes_on_the_results": {"notes": ["Of the sites that DFT relaxed, the cheapest is O1.", "Relaxing moves the nearest atoms: 2 Ta by 0.04 Å inwards on average.", "The crystal's gap in r²SCAN is 4.59 eV, and the vacancy leaves 2.0 electrons in it, about 2.8 eV above the valence band.", "A learned potential (PET-OMat) gave DFT its first guesses, and found no other low minimum by pushing the atoms around this vacancy. Also relaxed: O2 from the undistorted crystal, 0.15 eV higher (its largest move is O's 1.63 Å, its tightest new contact is Ba–O at 2.93 Å and its highest filled level lies about 2.7 eV above the valence band)."]}, "run_times": {"this_property": ["The learned potential PET-OMat, relaxations of a supercell with a vacancy (89 atoms, 2 defect positions): 3.1 min on 16 vCPUs (Intel Xeon).", "r²SCAN relaxation in a fixed cell, 4 runs (2×2×2 k-mesh): from 4.0 min (90 atoms, 3 steps) to 31 min (89 atoms, 29 steps) on 16 vCPUs (AMD EPYC), summing to 60 min.", "r²SCAN single point, 10 runs (89 atoms): from 50 s (2×2×2 k-mesh) to 5.3 min (2×2×2 k-mesh, spin-polarised) on 16 vCPUs (AMD EPYC), summing to 30 min.", "r²SCAN single point, 2 runs (30 atoms): 12 s (24 k-points) and 15 s (54 k-points) on 4 vCPUs (AMD EPYC).", "Together these used 25 vCPU-hours.", "Its runs, timed or not, include those on the perfect crystal, but not any shared ones behind its element's energy."]}}